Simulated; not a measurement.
{"material": "amorphous SiO₂/largely crystalline HfO₂ with an oxide layer of 75% In and 25% Mg", "family": "dipole layers between amorphous silica and largely crystalline hafnia", "design": {"dopant": "Mg", "codopant": "In", "share": 75}, "added_cations_1e14_per_cm2": {"In": 5.44, "Mg": 1.81}, "method": "Learned potentials made this structure. NEP89 quenched the two films, and PET-MAD relaxed them, and then, with every mass set to 25 u, melted the middle of the stack at 5000 K, held it at 3200 K for 4.5 ps, cooled it to 1400 K in 9 ps and then to 100 K, and relaxed it. r²SCAN at 500 eV (PAW, Γ point, dipole correction) then relaxed it for up to 12 steps, towards 0.12 eV/Å. Atoms tagged 0 stayed where the potentials put them, and those tagged 2 moved as one body. The undoped stacks' and crystalline oxides' values were calculated beforehand in the DFT code, with the same PAW files. A threshold shift is the vacuum step of a blank, which is the same stack with a layer of HfO₂, less this stack's.", "check_against_measurements": "This method missed its check: for six elements, differences between mean shifts were 0.32 V off, where 0.25 was allowed and predicting no change gives 0.44. That supports a large change's direction, and not its size. The other quantities are unchecked. No measured shift was compared for In.", "limits": "There is no silicon channel, gate metal or fixed charge, and the layer was put at the interface by hand. The potentials have no explicit long-range electrostatics. PET-MAD's energies favour large dipoles more than r²SCAN's do, so it probably exaggerates differences between layers. The slab's free faces can set its gap. The melt's height is fixed by an assumed volume for each oxide, which the added thickness mostly repeats.", "note": "This is one small glass. Its step scatters from glass to glass by 0.6 to 1.2 V, depending on the layer, so only the mean of many is a prediction. A state's shares are as the DFT code divides it among the atoms, and another division would give other shares.", "zero_of_the_shifts": "The blank only adds HfO₂ to HfO₂, which should shift nothing, yet its vacuum step lies 0.26 ± 0.05 V from that of the stack with no layer, for an unknown cause. So the zero of these shifts is unsure by about that much, and those from the blank were mostly more negative than the measured ones.", "threshold_shift_of_all_cells_V": {"mean": -0.276, "standard_error": 0.065, "cells": 128, "mean_from_the_stack_with_no_layer": -0.012}, "r2SCAN": {"vacuum_step_hafnia_less_silica_eV": -2.163, "slab_gap_eV": 3.482, "highest_filled_state_shares": {"O": 0.92, "Si": 0.0, "Hf": 0.02, "Mg": 0.01, "In": 0.05}, "lowest_empty_state_shares": {"O": 0.55, "Si": 0.02, "Hf": 0.07, "Mg": 0.01, "In": 0.35}, "threshold_shift_V": 1.072, "largest_force_left_eV_per_angstrom": 1.076, "dopants": {"In": {"effective_coordination_number": 4.65, "oxygen_bond_angstrom": 2.117, "share_of_its_oxygens_on_Si": 0.43, "share_of_its_oxygens_on_Hf": 0.57}, "Mg": {"effective_coordination_number": 4.77, "oxygen_bond_angstrom": 2.064, "share_of_its_oxygens_on_Si": 0.6, "share_of_its_oxygens_on_Hf": 0.3}}, "Si_O_Si_bridges": 42, "oxygens_on_one_Si": 12, "O_O_bonds": 0}, "structure_from_the_learned_potentials": {"cell_angstrom": [10.5, 10.5, 29.0], "elements": "O O O Si O O Si Si O O O O O O Si O O Si Si O O O Si O O Si Si Si Si O O O Si Si O O O O O O O O O Si O Si O O O O O O Si Si Si O Si O Si O Si O O Si O Si Si O O O O O O O Hf Hf O O O Hf O O O Hf O Hf Hf O O O O Hf O Hf O O Hf O Hf O Hf O O Hf O Hf O O O O O O Hf O O O O Hf Hf Hf O O O O O Hf O Hf O O O Hf Hf Hf O O Hf O Hf O O O O O O O Mg In O O In O In Mg O In O O In O In O O", "tags": "0101010001001100011110011111000000101000011100110011001110000000111100112121111221111222211111112111122221221222211122112221111212112112212211211111111111111111111", "positions_angstrom": [[1.491, 1.993, 9.08], [2.026, 4.158, 10.618], [9.067, 2.102, 5.574], [4.69, 8.976, 12.11], [9.126, 8.83, 7.732], [10.19, 8.623, 14.664], [10.117, 4.784, 8.456], [3.852, 3.66, 6.743], [1.049, 8.034, 7.799], [4.656, 8.359, 10.623], [8.272, 7.332, 5.732], [5.706, 0.946, 8.301], [7.486, 2.369, 9.713], [0.305, 10.159, 9.287], [5.2, 6.271, 7.358], [8.322, 10.027, 5.537], [3.523, 3.583, 8.303], [0.632, 1.029, 10.05], [1.568, 4.772, 12.077], [0.286, 3.913, 12.783], [8.747, 9.47, 12.444], [2.605, 4.09, 5.831], [10.39, 8.672, 8.734], [1.506, 0.812, 11.441], [0.908, 6.194, 11.835], [8.771, 3.029, 10.461], [7.401, 10.111, 11.817], [9.176, 4.35, 13.114], [1.323, 4.971, 6.205], [8.034, 4.657, 5.928], [4.728, 7.453, 6.352], [4.507, 6.543, 8.805], [7.152, 0.854, 9.052], [3.943, 8.838, 6.648], [2.332, 7.421, 10.088], [4.949, 4.838, 6.653], [9.674, 4.362, 9.959], [9.481, 3.463, 7.752], [6.614, 1.457, 5.855], [8.233, 0.871, 7.833], [0.058, 4.29, 5.466], [7.342, 10.183, 10.144], [0.164, 1.228, 14.302], [3.735, 7.816, 9.443], [1.112, 4.947, 7.834], [1.286, 8.006, 6.186], [9.807, 1.771, 10.597], [3.591, 2.165, 10.688], [4.82, 10.1, 6.221], [6.773, 6.34, 7.619], [8.288, 3.632, 11.9], [10.264, 7.752, 10.053], [9.26, 3.594, 6.135], [5.319, 1.043, 6.711], [2.691, 3.029, 9.618], [2.035, 9.513, 15.749], [3.063, 1.208, 11.917], [9.29, 6.03, 7.816], [9.034, 8.709, 6.107], [0.013, 8.662, 5.458], [8.076, 6.075, 6.735], [2.578, 8.879, 5.797], [1.52, 6.485, 5.708], [8.101, 0.973, 6.21], [6.283, 9.085, 12.407], [0.782, 8.415, 15.793], [1.056, 7.597, 11.074], [1.231, 8.771, 12.111], [3.565, 8.89, 8.227], [4.25, 2.17, 6.315], [2.91, 1.808, 13.413], [7.037, 1.112, 12.22], [6.938, 5.197, 22.836], [7.68, 3.848, 19.776], [4.226, 5.434, 22.936], [4.653, 8.757, 19.27], [8.615, 3.344, 14.329], [5.372, 3.296, 14.667], [5.316, 4.864, 17.412], [4.342, 1.532, 22.975], [8.25, 0.083, 22.978], [8.266, 10.209, 18.202], [5.261, 3.358, 19.499], [9.263, 8.707, 19.029], [0.242, 3.526, 15.818], [7.007, 7.125, 22.149], [1.443, 3.39, 21.366], [5.304, 7.147, 23.369], [0.023, 3.315, 22.955], [1.402, 6.958, 16.074], [2.889, 8.671, 18.194], [6.72, 3.528, 17.96], [7.685, 0.884, 15.296], [9.499, 2.01, 15.691], [8.296, 1.159, 20.592], [2.847, 3.437, 15.727], [9.6, 8.905, 22.771], [2.563, 6.419, 19.968], [4.065, 5.125, 19.118], [7.979, 7.259, 18.609], [9.526, 1.562, 18.974], [8.066, 7.883, 23.542], [8.353, 6.008, 21.005], [9.216, 4.934, 22.529], [5.733, 1.781, 21.542], [1.644, 10.378, 17.858], [2.756, 1.941, 21.893], [4.936, 5.222, 21.121], [5.797, 8.885, 17.493], [2.371, 4.847, 22.373], [3.02, 10.324, 23.135], [8.525, 8.838, 21.06], [6.428, 3.703, 21.387], [4.598, 6.78, 15.83], [3.339, 9.123, 20.868], [2.675, 3.351, 19.496], [10.299, 6.594, 23.015], [4.215, 8.761, 22.605], [6.488, 6.825, 17.1], [6.678, 0.193, 16.891], [4.673, 3.482, 23.45], [5.534, 10.342, 23.095], [8.061, 3.122, 22.434], [2.995, 1.342, 17.283], [0.214, 10.192, 19.488], [9.042, 5.361, 19.153], [5.57, 1.832, 17.39], [9.427, 1.626, 22.312], [10.221, 3.582, 18.73], [0.248, 0.177, 22.923], [3.986, 8.135, 13.267], [4.119, 1.708, 18.966], [6.87, 10.442, 21.47], [1.702, 7.023, 18.119], [0.201, 1.212, 17.304], [2.919, 7.175, 22.831], [1.729, 0.045, 21.402], [2.558, 0.586, 19.573], [1.335, 6.652, 21.624], [5.84, 8.596, 21.202], [0.302, 1.783, 20.792], [0.097, 4.944, 20.969], [0.877, 8.621, 21.738], [5.409, 0.173, 19.537], [0.007, 6.908, 19.219], [8.202, 2.17, 17.491], [8.546, 7.616, 14.034], [3.952, 5.022, 14.965], [2.66, 4.671, 13.258], [5.032, 10.475, 15.476], [1.51, 3.478, 17.447], [7.915, 5.08, 17.461], [4.028, 8.673, 15.227], [1.465, 3.014, 14.234], [0.24, 8.756, 17.361], [4.021, 1.768, 15.335], [4.061, 10.47, 12.002], [5.133, 6.86, 18.989], [0.098, 10.089, 13.111], [2.572, 5.297, 17.704], [6.89, 2.293, 13.767], [8.907, 5.86, 13.367], [7.404, 7.512, 15.6]]}, "structure_after_r2SCAN": {"cell_angstrom": [10.5, 10.5, 29.0], "elements": "O O O Si O O Si Si O O O O O O Si O O Si Si O O O Si O O Si Si Si Si O O O Si Si O O O O O O O O O Si O Si O O O O O O Si Si Si O Si O Si O Si O O Si O Si Si O O O O O O O Hf Hf O O O Hf O O O Hf O Hf Hf O O O O Hf O Hf O O Hf O Hf O Hf O O Hf O Hf O O O O O O Hf O O O O Hf Hf Hf O O O O O Hf O Hf O O O Hf Hf Hf O O Hf O Hf O O O O O O O Mg In O O In O In Mg O In O O In O In O O", "tags": "0101010001001100011110011111000000101000011100110011001110000000111100112121111221111222211111112111122221221222211122112221111212112112212211211111111111111111111", "positions_angstrom": [[1.491, 1.993, 9.08], [2.053, 4.122, 10.639], [9.067, 2.102, 5.574], [4.748, 8.889, 12.022], [9.126, 8.83, 7.732], [10.212, 8.546, 14.439], [10.117, 4.784, 8.456], [3.852, 3.66, 6.743], [1.049, 8.034, 7.799], [4.773, 8.341, 10.521], [8.272, 7.332, 5.732], [5.706, 0.946, 8.301], [7.493, 2.363, 9.71], [0.278, 10.163, 9.282], [5.2, 6.271, 7.358], [8.322, 10.027, 5.537], [3.523, 3.583, 8.303], [0.626, 1.032, 10.026], [1.577, 4.745, 12.095], [0.228, 3.947, 12.73], [8.769, 9.456, 12.352], [2.605, 4.09, 5.831], [10.39, 8.672, 8.734], [1.54, 0.778, 11.377], [0.966, 6.192, 11.853], [8.776, 3.027, 10.451], [7.404, 10.054, 11.723], [9.15, 4.412, 13.076], [1.323, 4.971, 6.205], [8.034, 4.657, 5.928], [4.728, 7.453, 6.352], [4.507, 6.543, 8.805], [7.152, 0.854, 9.052], [3.943, 8.838, 6.648], [2.382, 7.379, 10.074], [4.949, 4.838, 6.653], [9.67, 4.358, 9.96], [9.481, 3.463, 7.752], [6.614, 1.457, 5.855], [8.233, 0.871, 7.833], [0.058, 4.29, 5.466], [7.368, 10.12, 10.066], [0.236, 1.227, 14.111], [3.762, 7.816, 9.421], [1.112, 4.947, 7.834], [1.286, 8.006, 6.186], [9.815, 1.77, 10.622], [3.633, 2.107, 10.605], [4.82, 10.1, 6.221], [6.773, 6.34, 7.619], [8.252, 3.625, 11.887], [10.304, 7.739, 10.053], [9.26, 3.594, 6.135], [5.319, 1.043, 6.711], [2.703, 3.017, 9.606], [2.082, 9.398, 15.448], [3.124, 1.12, 11.804], [9.29, 6.03, 7.816], [9.034, 8.709, 6.107], [0.013, 8.662, 5.458], [8.076, 6.075, 6.735], [2.578, 8.879, 5.797], [1.52, 6.485, 5.708], [8.101, 0.973, 6.21], [6.342, 8.992, 12.362], [0.864, 8.267, 15.476], [1.114, 7.568, 11.05], [1.332, 8.763, 12.052], [3.565, 8.89, 8.227], [4.25, 2.17, 6.315], [3.002, 1.692, 13.301], [6.97, 1.045, 12.077], [6.966, 4.929, 22.514], [7.648, 3.626, 19.417], [4.254, 5.166, 22.614], [4.666, 8.408, 19.021], [8.598, 3.408, 14.294], [5.446, 3.099, 14.619], [5.19, 4.458, 17.062], [4.37, 1.264, 22.653], [8.278, -0.185, 22.656], [8.417, 10.026, 17.803], [5.278, 3.054, 19.163], [9.336, 8.5, 18.71], [0.302, 3.531, 15.623], [7.035, 6.857, 21.828], [1.472, 3.122, 21.045], [5.332, 6.879, 23.047], [0.051, 3.047, 22.633], [1.596, 6.85, 15.681], [2.925, 8.396, 17.896], [6.707, 3.224, 17.578], [7.842, 0.796, 14.963], [9.566, 2.017, 15.494], [8.321, 0.894, 20.269], [2.876, 3.007, 15.655], [9.628, 8.637, 22.449], [2.605, 6.182, 19.605], [4.078, 4.822, 18.799], [7.999, 7.108, 18.301], [9.554, 1.315, 18.672], [8.094, 7.615, 23.22], [8.381, 5.739, 20.683], [9.244, 4.666, 22.208], [5.761, 1.513, 21.22], [1.749, 10.158, 17.577], [2.784, 1.673, 21.572], [4.964, 4.953, 20.799], [5.694, 8.668, 17.304], [2.4, 4.579, 22.051], [3.048, 10.056, 22.813], [8.553, 8.57, 20.739], [6.456, 3.435, 21.066], [4.88, 6.569, 15.521], [3.328, 8.838, 20.565], [2.658, 3.182, 19.183], [10.327, 6.326, 22.694], [4.243, 8.493, 22.283], [6.537, 6.731, 16.837], [6.892, -0.426, 16.249], [4.701, 3.214, 23.128], [5.562, 10.074, 22.774], [8.089, 2.853, 22.112], [3.31, 0.796, 16.995], [0.293, 9.927, 19.212], [9.02, 5.123, 18.814], [5.846, 1.367, 17.164], [9.455, 1.358, 21.99], [10.228, 3.435, 18.5], [0.276, -0.091, 22.601], [3.997, 7.971, 13.073], [4.348, 1.297, 18.66], [6.898, 10.173, 21.148], [1.72, 6.789, 17.778], [0.402, 1.13, 17.088], [2.947, 6.907, 22.509], [1.757, -0.223, 21.08], [2.632, 0.378, 19.285], [1.363, 6.384, 21.302], [5.868, 8.328, 20.88], [0.315, 1.536, 20.462], [0.141, 4.708, 20.681], [0.905, 8.353, 21.416], [5.449, -0.2, 19.394], [0.012, 6.655, 18.859], [8.385, 2.122, 17.222], [8.481, 7.784, 13.802], [3.939, 4.726, 15.127], [2.63, 4.544, 13.3], [5.158, 10.145, 15.076], [1.504, 3.304, 17.276], [7.795, 4.95, 17.126], [4.003, 8.405, 15.043], [1.55, 2.893, 14.106], [0.332, 8.525, 17.059], [4.16, 1.456, 15.108], [4.105, 10.371, 11.885], [5.262, 6.528, 18.608], [0.154, 10.085, 12.958], [2.678, 5.132, 17.276], [6.977, 2.288, 13.575], [8.79, 5.915, 13.338], [7.435, 8.196, 15.59]]}, "run_times": ["melt and quench of 2 cells with the learned potential PET-MAD, 64 runs (163 atoms): 2,043 to 5,865 s each on 4 vCPUs (AMD EPYC, Intel Xeon).", "r²SCAN relaxation, 128 runs (163 atoms): 87 to 713 s each on 16 vCPUs (AMD EPYC, Intel Xeon).", "HSE06 single point, 4 runs (163 atoms): 634 to 851 s each on 16 vCPUs (AMD EPYC, Intel Xeon)."]}